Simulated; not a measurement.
{"formula": "Ba2Pd4Ge3Bi", "space_group": "P-4m2", "property": "Bader charges", "method": {"name": "r²SCAN, with Bader's analysis of the density", "program": "our DFT code", "known_error": "In our tests on over 100 crystals, our DFT code's and VASP's mean charges of an element differed by 0.01 e in the median, and by about 0.3 e at most, in perchlorates, where our DFT code's match a calculation with all the electrons."}, "notes": ["Sites are numbered by element in the order of the structure's list, and are given only where an element's atoms differ by 0.05 e or more.", "A Bader charge is not an oxidation state: in a salt it's usually smaller, and in an alloy it also counts how the atoms share the space.", "Our own script averages the atoms' charges, and gives any maximum of the density on a bond between two like atoms of a non-metal or metalloid to those atoms.", "Electrons between the atoms, as in an electride, count as an atom's unless the density has a maximum there.", "The values leave out spin–orbit coupling."], "structure": {"cell": {"a": 4.651, "c": 10.345}, "sites": [["Ba", "2g", 0, 0.5, 0.2433], ["Pd", "1a", 0, 0, 0], ["Pd", "1b", 0.5, 0.5, 0], ["Pd", "2g", 0, 0.5, 0.6455], ["Ge", "1c", 0.5, 0.5, 0.5], ["Ge", "2g", 0, 0.5, 0.8937], ["Bi", "1d", 0, 0, 0.5]], "relaxed_in": "r²SCAN", "starting_structure": "a calculated one from the Alexandria database"}, "values": {"mean_charges_e": {"Ba": 1.29, "Pd": -0.61, "Ge": -0.06, "Bi": 0.03}, "charges_of_unlike_sites_e": {"Pd1": -0.54, "Pd2": -0.54, "Pd3": -0.67, "Ge1": -0.16, "Ge2": 0.0}, "mean_basin_volumes_Å3": {"Ba": 24.9, "Pd": 22.0, "Ge": 20.1, "Bi": 25.8}}, "ground_state": {"method": "r²SCAN", "program": "our DFT code", "energy_above_hull_meV_per_atom": 79, "magnetic_order": "none"}, "run_times": {"this_property": ["Our DFT code, r²SCAN single point with Bader charges (10 atoms, 384 k-points): 47 s on 4 vCPUs (AMD EPYC)."]}}